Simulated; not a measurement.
{"fragment": "SiH3CH3", "formula": "SiCH6", "face": "C54-TiSi₂(111)", "about": "Part of a network of reactions for the thermal atomic layer deposition of TiSi2 on itself. The slab was cut from the crystal at rev-vdW-DF2's lattice (a = 4.805, b = 8.267, c = 8.541 Å), and is 6.9 Å thick, with its lowest 42% of atoms held and Si outermost. In rev-vdW-DF2 it had the lowest surface energy of 26 endings of 9 low-index faces that aren't polar, each in its smallest cell, at chemical potentials midway between those of the film's equilibria with its two neighbouring solids. In rev-vdW-DF2's tests of this slab with Cl, CO and an adatom, a finer k-mesh than the energies' moved an energy of adsorption by up to 0.01 eV (1.1%), a wider cell (where the site was the same) by 0.006 eV (0.5%), and more held layers by 0.04 eV (3.5%), where the percentages are of those energies' mean size. The film is taken to be this form of the crystal, though it may grow in another, or be amorphous.", "method": "Plane-wave PAW DFT. rev-vdW-DF2 made the structures and vibrations, from starts that learned potentials proposed, and r²SCAN+rVV10, optB88-vdW and RPBE are single points on those structures. optB88-vdW is close kin to rev-vdW-DF2, so their agreement shows little, and RPBE has no dispersion, so it binds large fragments too weakly. A star marks what is adsorbed. Each fragment is alone in its cell on a clean face, where a film that grows is crowded and rough. Energies are electronic, with no zero-point energy unless they say so. The slab is Ti24Si48, with its lowest 30 atoms held, in a cell of 1.36 nm² by 25 Å, with a dipole correction. Its k-mesh is 2×2 shifted for structures and 3×3 for energies, which are extrapolated from a Gaussian smearing of 0.2 eV. Each energy had a search for lower electronic states. rev-vdW-DF2's also tested for a magnet, and the other methods have spin only where it found one. Free molecules and solids were relaxed in rev-vdW-DF2 too, in cells and meshes of their own, and each method has one cutoff for them and the slab. Atoms count as bonded within 1.22 times the sum of their covalent radii plus 0.1 Å, and hollows of different stacking aren't told apart. Wavenumbers are with the slab held still, so by the reduced mass the stretch of a bond to one of its atoms is too low, by up to about half where that atom is much the lighter.", "search": "The learned potential PET-MAD relaxed 40 starts, which were made by bringing the free molecule down onto the face, so a form that lies behind a barrier isn't among them. It then tried 16 changes to the lowest. Another learned potential relaxed 96 more starts. DFT relaxed 5 of the proposed structures.", "known_errors": ["Against 9 binding energies of H, O and small molecules on Ru, Rh and Ir, derived from measurements, the mean absolute error was 0.33 eV (29% of the mean size) in rev-vdW-DF2, 0.49 (43%) in r²SCAN+rVV10, 0.33 (29%) in optB88-vdW and 0.29 (25%) in RPBE. In rev-vdW-DF2, all of them were too strong. RPBE's error is mostly that of NH₃ and two alkanes, which it binds too weakly or not at all. In rev-vdW-DF2, 7 differences between them of over 0.2 eV (0.61 on average) were 25% off, and 100% had the right sign. So rev-vdW-DF2 missed our pass mark (0.2 eV and 25%, with differences under 50% off and 85% right in sign). Trends between faces are barely tested. No measured case had a halogen, a precursor or a large ligand, or was on Mo or a compound.", "A random 75 early fragments were searched again, about three times as hard and from another seed. In rev-vdW-DF2 that found a state over 0.1 eV lower (3% of a mean formation energy) in 6 of them, by at most 0.8 eV. The larger ones among them had had about 50 to 65 starts on PET-MAD, where later ones have 112."], "adsorption_energy_eV": {"reaction": "SiH3CH3(g) → SiH3CH3*", "rev-vdW-DF2": -0.43, "r²SCAN+rVV10": -0.45, "optB88-vdW": -0.43, "RPBE": 0.19, "range": "0.64 eV, 171% of their mean size (0.02 eV without RPBE)", "signs": "differ, but only by RPBE's"}, "formation_energy_eV": {"reaction": "CH4(g) + SiH4(g) → SiH3CH3* + H2(g)", "rev-vdW-DF2": -0.19, "r²SCAN+rVV10": -0.19, "optB88-vdW": -0.18, "RPBE": 0.51, "range": "0.70 eV, 262% of their mean size (0.01 eV without RPBE)", "signs": "differ, but only by RPBE's"}, "desorption": {"about": "Whole, by detailed balance with an ideal gas, assuming that every collision sticks with no barrier, on 15 sites a nm². It may react sooner. The adsorbate's atoms vibrate harmonically on a rigid slab, with imaginary modes and those under 50 cm⁻¹ raised to that, which understates the entropy of what is loosely bound.", "°C": [200, 300, 400], "rev-vdW-DF2_zero_point_change_on_adsorbing_eV": 0.02, "free_energy_of_adsorption_at_10_Pa_eV": {"rev-vdW-DF2": [0.7, 0.93, 1.15], "r²SCAN+rVV10": [0.68, 0.9, 1.13], "optB88-vdW": [0.71, 0.93, 1.15]}, "log10_rate_constant_per_s": {"rev-vdW-DF2": [11.5, 12.2, 12.6], "r²SCAN+rVV10": [11.3, 12.0, 12.4], "optB88-vdW": [11.6, 12.2, 12.6], "range": [0.3, 0.2, 0.2]}, "unbound_at_this_structure_or_too_weakly_bound_for_a_rate_in": ["RPBE"]}, "in_rev-vdW-DF2": {"bonded": "Si to 1 Ti; H to 1 Ti", "bonds_to_the_slab_Å": {"Si5–Ti(s)": [3.13], "H6–Ti(s)": [1.91]}, "own_bonds_Å": {"C1–H2": 1.1, "C1–H3": 1.1, "C1–H4": 1.1, "C1–Si5": 1.87, "Si5–H6": 1.56, "Si5–H7": 1.49, "Si5–H8": 1.5}, "bader_charge_e": -0.06, "bader_charges_e": {"C1": -0.73, "H2": 0.02, "H3": 0.02, "H4": 0.03, "Si5": 2.6, "H6": -0.69, "H7": -0.66, "H8": -0.65}, "work_function_eV": {"clean": 4.68, "with_it": 4.31}, "d_band_centre_of_the_bonded_atoms_when_clean_eV": 1.13, "largest_move_of_a_slab_atom_Å": 0.14, "wavenumbers_cm-1": "38 55 83 91 137 168 418 506 583 681 744 819 853 906 978 1244 1399 1405 1804 2130 2173 2945 3020 3024", "poses_and_their_eV_above_it_on_the_structures_mesh": [["Si to 1 Ti; H to 1 Ti", 0.0], ["H to 1 Ti", 0.01], ["H to 1 Ti", 0.03]], "structure_Å": "C1 0.00 0.00 3.09; H2 -0.81 -0.65 2.74; H3 -0.12 0.14 4.17; H4 0.96 -0.52 2.91; Si5 0.00 1.66 2.23; H6 0.65 1.38 0.83; H7 -1.31 2.37 2.27; H8 1.05 2.56 2.81; Ti(s) -0.05 1.78 -0.90"}, "run_times": ["a search for a fragment's poses with the learned potential PET-MAD (80 atoms): 201 s on 16 vCPUs (AMD EPYC).", "relaxations with a learned potential, and not DFT (80 atoms): 12 s on one shared H100.", "rev-vdW-DF2 relaxation of a slab, 6 runs (72 to 80 atoms): 25 to 292 s each on 16 vCPUs (AMD EPYC).", "rev-vdW-DF2 single point on a slab, with a search for lower electronic states, 3 runs (72 to 80 atoms): 14 to 357 s each on 16 vCPUs (AMD EPYC).", "r²SCAN+rVV10 single point on a slab, with a search for lower electronic states, 2 runs (72 to 80 atoms): 85 to 176 s each on 16 vCPUs (AMD EPYC).", "optB88-vdW single point on a slab, with a search for lower electronic states, 2 runs (72 to 80 atoms): 27 to 57 s each on 16 vCPUs (AMD EPYC).", "RPBE single point on a slab, with a search for lower electronic states, 2 runs (72 to 80 atoms): 19 to 32 s each on 16 vCPUs (AMD EPYC).", "rev-vdW-DF2 force constants of an adsorbate by finite differences in the DFT code, 2 runs (80 atoms): 334 to 470 s each on 16 vCPUs (AMD EPYC)."]}